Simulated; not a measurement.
{"material": "P6₃/m Si₃N₄(0001) on Fm-3m CoSi₂(111)", "what": "A dielectric film's permittivity, and the inverse capacitance of its ideal interface, calculated in r²SCAN+rVV10", "check_against_measurements": "The interface capacitance from this method failed its check against measurements, so it is only an ideal, abrupt interface's and shouldn't be taken for a real device's. On six measured capacitors it did worse than guessing, being about 60 m²/F too low for two of amorphous Al₂O₃, for which sapphire stood in, and from 7 too low to 9 too high for the others. The permittivities were far better than guessing, but also missed the bars that were set beforehand: the static one through a few crystals with soft modes, and the electronic one narrowly.", "cell": {"method": "Both lattices are from r²SCAN+rVV10 in VASP, and the electrode is strained to fit the film. This is the pair's smallest fit, whose faces needn't be those that would grow. The learned potential PET-MAD, with D3's dispersion, relaxed 32 placings and chose the endings and how the two lie. r²SCAN+rVV10 in our DFT code then relaxed the stack to 0.01 eV/Å, within any symmetry that it nearly had, and with the electrode's last 3 Å held where that potential left it. The DFT runs have no spin. It wasn't searched for unstable modes, and nothing tests whether the two would react.", "film": {"bulk_lattice_lengths_A": [7.597, 7.597, 2.903], "atoms": 105, "thickness_between_outer_atoms_A": 20.6, "plane_at_the_interface_before_relaxing": "3 Si and 4 N"}, "electrode": {"bulk_lattice_lengths_A": [5.308, 5.308, 5.308], "atoms": 48, "thickness_between_outer_atoms_A": 10.5, "plane_at_the_interface_before_relaxing": "4 Si", "strain_in_the_plane": "+1.2% and +1.2%"}, "shortest_distance_across": "1.78 Å, from the electrode's Si to the film's N"}, "definitions": "The permittivity is along the film's normal. For a film of thickness t, 1/C per area is t/(ε ε₀) plus this one interface's inverse capacitance, and a capacitor's other interface adds its own. t counts from where the film would begin if all its atoms had the density of its middle, and each Å by which that plane is moved into the film adds 11.29/ε m²/F. A negative value only means that the film acts thinner than t. The added oxide thickness is the same quantity in Å of SiO₂. The electrode's imperfect screening is included. A small part of that, the Fermi level's rise within its bands, was worked out from its levels outside the program. Here t counts from 0.85 Å above the electrode's highest atom. Our DFT code's own output counts t from the input's dielectric_boundary, midway between the two sides, and lacks that small part, so it prints another value.", "with_relaxed_ions": {"method": "r²SCAN+rVV10, on 4×4 k-points with 0.15 eV of Gaussian smearing. A charged sheet over the film draws in 3×10¹² electrons per cm², and the values come from a straight line through the potential's change in the film. The ions relax in its field, at 0 K, with the film free along its normal and in shear but clamped in its plane. Constant forces cancel those that the first relaxation left.", "program": "Our DFT code (PAW, 500 eV)", "known_error": "The permittivity was a median of 4% from measurements at room temperature, on 39 crystals, but four of the five measured above 30 came out 18 to 110% too high. The inverse capacitance failed its check, and in trials on about 40 stacks a thicker film, a tighter relaxation or an electrode's finer k-mesh moved it by up to 0.8 m²/F, but for one that then fell into another structure.", "errors_from_the_lines_bend_and_any_leak_alone": {"permittivity": 0.02, "inverse_capacitance_m2_per_F": 0.03}, "static_permittivity": 7.78, "inverse_interface_capacitance_m2_per_F": 0.4, "added_oxide_thickness_A": 0.1}, "with_frozen_ions": {"method": "r²SCAN+rVV10, on 4×4 k-points with 0.15 eV of Gaussian smearing. A charged sheet over the film draws in 3×10¹² electrons per cm², and the values come from a straight line through the potential's change in the film. The ions are frozen.", "program": "Our DFT code (PAW, 500 eV)", "known_error": "The permittivity was 5% too high on average, against 36 measured crystals. This inverse capacitance wasn't compared with measurements. A k-mesh twice as fine moved it by up to 0.3 m²/F on ten electrodes. VASP repeated it within 0.5 on five of the six stacks that had a value in both codes.", "errors_from_the_lines_bend_and_any_leak_alone": {"permittivity": 0.01, "inverse_capacitance_m2_per_F": 0.1}, "electronic_permittivity": 4.1, "inverse_interface_capacitance_m2_per_F": 0.4, "added_oxide_thickness_A": 0.1}, "bulk_crystal": {"method": "The dielectric response of the film's bulk crystal in r²SCAN+rVV10, along the film's normal, at 0 K and in a fixed cell", "program": "our DFT code", "known_error": "Against measurements, the electronic value was 5% too high on average (41 crystals). The static one was a median of 5% off (43), but up to 60% too high where a mode is soft, and over three times too high in rutile.", "pressure_at_this_lattice_GPa": 0.1, "static_permittivity": 7.77, "electronic_permittivity": 4.09}, "structure": {"about": "As relaxed above. The first 105 atoms are the film's.", "cell_in_the_plane_A": [[7.597, 0.0], [-3.799, 6.579]], "symbols": "Si Si Si N N N N Si Si Si N N N N Si Si Si N N N N Si Si Si N N N N Si Si Si N N N N Si Si Si N N N N Si Si Si N N N N Si Si Si N N N N Si Si Si N N N N Si Si Si N N N N Si Si Si N N N N Si Si Si N N N N Si Si Si N N N N Si Si Si N N N N Si Si Si N N N N Si Co Si Si Co Si Si Co Si Si Co Si Si Co Si Si Co Si Si Co Si Si Co Si Si Co Si Si Co Si Si Co Si Si Co Si Si Co Si Si Co Si Si Co Si Si Co Si", "positions_A": "0.03 2.71 38.17; -1.47 5.20 38.17; 1.44 5.25 38.17; 0.00 4.39 38.63; 1.40 1.93 38.42; 4.77 4.40 38.42; 5.23 0.25 38.42; 3.98 3.91 37.02; 5.19 1.18 37.02; 2.22 1.49 37.02; 3.80 2.19 36.97; 2.35 4.56 36.92; -1.03 2.26 36.92; -1.32 6.34 36.92; -0.18 2.66 35.44; -1.41 5.41 35.44; 1.59 5.09 35.44; 0.00 4.39 35.49; 1.38 1.92 35.49; 4.77 4.42 35.49; 5.25 0.24 35.49; 4.00 3.91 34.04; 5.18 1.16 34.04; 2.21 1.51 34.04; 3.80 2.19 34.03; 2.41 4.61 34.01; -1.02 2.19 34.01; -1.40 6.36 34.01; -0.20 2.67 32.56; -1.38 5.42 32.56; 1.59 5.07 32.56; 0.00 4.39 32.56; 1.38 1.96 32.57; 4.81 4.40 32.57; 5.21 0.21 32.57; 4.01 3.91 31.12; 5.18 1.15 31.12; 2.21 1.52 31.12; 3.80 2.19 31.12; 2.43 4.61 31.11; -1.02 2.17 31.11; -1.41 6.37 31.11; -0.21 2.67 29.66; -1.38 5.43 29.66; 1.59 5.06 29.66; 0.00 4.39 29.66; 1.37 1.97 29.67; 4.82 4.41 29.67; 5.21 0.20 29.67; 4.01 3.91 28.21; 5.18 1.15 28.21; 2.21 1.52 28.21; 3.80 2.19 28.21; 2.43 4.61 28.21; -1.02 2.17 28.21; -1.41 6.38 28.21; -0.21 2.67 26.76; -1.38 5.43 26.76; 1.59 5.06 26.76; 0.00 4.39 26.76; 1.37 1.97 26.76; 4.82 4.41 26.76; 5.21 0.20 26.76; 4.01 3.91 25.31; 5.18 1.15 25.31; 2.21 1.52 25.31; 3.80 2.19 25.31; 2.42 4.61 25.30; -1.02 2.18 25.30; -1.40 6.37 25.30; -0.21 2.67 23.85; -1.38 5.42 23.85; 1.59 5.06 23.85; 0.00 4.39 23.85; 1.37 1.96 23.86; 4.81 4.41 23.86; 5.21 0.21 23.86; 4.00 3.91 22.41; 5.19 1.16 22.41; 2.21 1.51 22.41; 3.80 2.19 22.42; 2.41 4.61 22.39; -1.01 2.18 22.39; -1.40 6.36 22.39; -0.18 2.67 20.94; -1.39 5.40 20.94; 1.58 5.08 20.94; 0.00 4.39 20.93; 1.39 1.95 20.96; 4.79 4.40 20.96; 5.21 0.23 20.96; 3.94 3.90 19.52; 5.20 1.21 19.52; 2.25 1.47 19.52; 3.80 2.19 19.51; 2.38 4.62 19.48; -0.99 2.20 19.48; -1.40 6.33 19.48; -0.15 2.56 17.98; -1.51 5.42 17.98; 1.65 5.17 17.98; 0.00 4.39 17.98; 1.44 1.89 18.09; 4.72 4.39 18.09; 5.24 0.30 18.09; 1.90 3.29 6.00; 0.00 2.19 6.60; 1.90 1.10 7.35; 0.00 2.19 8.90; 1.90 1.09 9.64; 1.90 3.28 10.36; 1.91 1.07 11.93; 1.87 3.25 12.68; -0.04 2.18 13.40; 1.82 3.15 14.93; -0.26 2.18 15.73; 1.78 1.26 16.47; 3.80 6.58 6.00; 1.90 5.48 6.60; 3.80 4.39 7.35; 1.90 5.48 8.90; 3.79 4.39 9.64; -3.80 6.58 10.35; 3.77 4.39 11.93; 3.80 6.58 12.67; 1.93 5.45 13.40; 0.00 0.00 15.01; 2.05 5.26 15.73; 4.00 4.41 16.47; 5.70 3.29 6.00; 3.80 2.19 6.60; 5.70 1.10 7.35; 3.80 2.19 8.90; 5.70 1.10 9.64; -1.90 3.30 10.36; 5.71 1.12 11.93; -1.92 3.33 12.68; 3.80 2.19 13.34; 5.62 3.43 14.93; 3.80 2.19 15.60; 5.62 0.91 16.47; 0.00 6.58 6.00; -1.90 5.48 6.60; 0.00 4.39 7.35; -1.90 5.48 8.90; 0.00 4.39 9.64; 0.01 6.58 10.36; 0.00 4.39 11.95; 0.05 6.58 12.68; -1.89 5.53 13.40; 3.96 0.00 14.93; -1.78 5.72 15.73; 0.00 4.39 16.12"}, "run_times": ["structure search with the learned potential PET-MAD and D3 (153 atoms): 659 s on 16 vCPUs (AMD EPYC).", "r²SCAN+rVV10 relaxation of the stack in our DFT code (153 atoms): 121 s on 16 vCPUs (AMD EPYC).", "r²SCAN+rVV10 gating of the stack with frozen ions in our DFT code (153 atoms): 207 s on 16 vCPUs (AMD EPYC).", "r²SCAN+rVV10 gating of the stack with relaxed ions in our DFT code (153 atoms): 648 s on 16 vCPUs (AMD EPYC).", "r²SCAN+rVV10 dielectric response of the bulk crystal in our DFT code (14 atoms): 41 s on 16 vCPUs (AMD EPYC)."]}